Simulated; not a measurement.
{"formula": "SrSnTeSe", "space_group": "Pmm2", "property": "spin–orbit splittings at the band edges", "method": {"name": "r²SCAN with spin–orbit coupling", "program": "dft", "known_error": "In our tests on 11 semiconductors with no atom heavier than tellurium, r²SCAN's split-off energies were typically 5% under the measured ones (in Carrier and Wei, arXiv:cond-mat/0403409), while its gaps are usually too narrow, and its spin splittings have had only one test against measurement (Sakano et al., arXiv:1205.3005)."}, "notes": ["The bands, and so the gap, were made self-consistent with spin–orbit coupling, with no atom moved.", "Coordinates of k are in the reciprocal axes of the conventional cell.", "The remaining notes are on the crystal's structure and ground state.", "Without spin–orbit coupling, a narrow gap in r²SCAN+rVV10 of a compound of Sb, Te, Hg or Tl can be too wide as well as too narrow.", "With spin–orbit coupling a gap in r²SCAN+rVV10 is usually too narrow, so it needn't be nearer the real one than the gap without."], "structure": {"cell": {"a": 4.448, "b": 6.304, "c": 4.709}, "sites": [["Sr", "1a", 0, 0, 0], ["Sn", "1d", 0.5, 0.5, 0.4305], ["Te", "1c", 0.5, 0, 0.4968], ["Se", "1b", 0, 0.5, 0.0512]], "relaxed_in": "r²SCAN+rVV10", "starting_structure": "a calculated one from the Alexandria database"}, "values": {"r²SCAN_gap_without_the_coupling_eV": 0.54, "r²SCAN_gap_with_the_coupling_eV": 0.42, "valence_top_at": "near k = (0.48, 0.5, 0)", "conduction_bottom_at": "near k = (0.03, 0.41, 0.5)", "valence_spin_splitting_meV": 15, "valence_spin_splitting_coefficient_α_eV_Å": 0.54, "conduction_spin_splitting_meV": 190}, "ground_state": {"method": "r²SCAN+rVV10", "program": "dft", "energy_above_hull_meV_per_atom": 112, "magnetic_order": "none"}, "notes_on_the_results": {"notes": ["Without the coupling, neither edge is a threefold level that lies clear of the other bands, so no split-off energy is given.", "Spins at the valence edge: the band's two branches lie 15 meV apart. The edge lies 0.029 Å⁻¹ from the zone-boundary point k = (0.5, 0.5, 0), where time reversal makes them meet, and 3.4 meV higher than the band there. Near that point they part by 2αk, with a linear coefficient α of 0.54 eV Å along [0 1 0], 0.27 along [1 0 0], and next to nothing at right angles to both. The edge's offset is partly in a direction with less splitting, and parts the levels only as 0.015 Å⁻¹ would at the largest α. The spins circle round the point at right angles to k, in Rashba's pattern. Their component along any one axis makes up at most 81% of their squared length, with each direction of k weighted by its splitting squared. Rashba's pattern makes up 90% of the spins' squared length, with the same weights.", "Spins at the conduction edge: the band's two branches lie 189 meV apart. The edge lies 0.103 Å⁻¹ from the zone-boundary point k = (0, 0.5, 0.5), where time reversal makes them meet, and 187 meV lower than the band there. The mean of the two branches is lower at the edge too, and without the coupling the edge already lies 0.10 Å⁻¹ from that point. So it has been moved by something besides the splitting, and no linear coefficient describes it. Close to that point the band's branches part by 2αk, with α of 2.46 eV Å along [0 1 0], 1.19 along [1 0 0], and next to nothing at right angles to both, which doesn't count as the edge's."]}, "run_times": {"this_property": ["r²SCAN single point, 2 runs (4 atoms): 5 s (72 k-points) and 10 s (280 k-points) on 4 vCPUs (AMD EPYC).", "r²SCAN single point with band energies, 5 runs (4 atoms, 180 k-points): from 9 s (bands at 41 k-points) to 14 s (bands at 178 k-points) on 4 vCPUs (AMD EPYC), summing to 54 s.", "r²SCAN+SOC single point with band energies (4 atoms, 120 k-points, with a search for the band edges over many further k-points): 23 s on 16 vCPUs (AMD EPYC).", "Together these used 11 vCPU-minutes."]}}